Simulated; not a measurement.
{"series": "Capture at the levels of C_Al–v_Al in α-Al₂O₃", "what_changes": "the charge", "about": "These values are gathered from the members' own records, and the series may have further members that aren't given here. A pair of members is compared in the methods that have both. The methods disagree on it if two put it in opposite orders, each by more than any stated margin, and it's otherwise too close to tell if one is within that margin. Signs are counted likewise. A percentage is null where the mean size is within the margin. Agreement between methods doesn't show that they're right.", "quantities": [{"quantity": "the level above the valence band, in eV", "methods_and_checks": ["DFT, in supercells of 120 to 224 sites, with the screened hybrid HSE06, r²SCAN with 1/ε∞ of exact exchange (DD-r²SCAN), the middle-range hybrid HISS and plain r²SCAN. Each has its own band edges and its own curves, along the line between the two charges' minima. A small v is a vacancy. HSE06's levels passed their lab check, missing 55 measured ones, mostly in Si, Ge and GaN, by 0.13 eV on average (10% of the gap), while HISS's and r²SCAN's failed it. HSE06's differences within a host missed by 0.14 eV, nearly their own mean size, its only three in oxides were about 0.4 eV too shallow, and no gate oxide or silicon nitride was checked."], "members": [{"member": "(+3/+2)", "note": "Its own record has further notes. In C_Al–v_Al(+3), C has left its site. In C_Al–v_Al(+2), C has left its site. It's outside the gap in r²SCAN.", "HSE06": 0.24, "DD-r²SCAN": 1.37, "HISS": 0.81, "r²SCAN": -0.41}, {"member": "(+2/+1)", "note": "Its own record has further notes. In C_Al–v_Al(+2), C has left its site. In C_Al–v_Al(+1), C has left its site.", "HSE06": 0.77, "DD-r²SCAN": 1.77, "HISS": 1.22}, {"member": "(+1/0)", "note": "Its own record has further notes. In C_Al–v_Al(+1), C has left its site. In C_Al–v_Al(0), C has left its site.", "HSE06": 1.11, "DD-r²SCAN": 2.19, "HISS": 1.65, "r²SCAN": 0.36}, {"member": "(0/-1)", "note": "Its own record has further notes. In C_Al–v_Al(0), C has left its site. In C_Al–v_Al(-1), C has left its site.", "HSE06": 1.42, "DD-r²SCAN": 2.49, "HISS": 1.94, "r²SCAN": 0.81}, {"member": "(-1/-2)", "note": "Its own record has further notes. In C_Al–v_Al(-1), C has left its site. In C_Al–v_Al(-2), C has left its site.", "HSE06": 1.71, "DD-r²SCAN": 2.79, "HISS": 2.25, "r²SCAN": 1.15}, {"member": "(-2/-3)", "note": "Its own record has further notes. In C_Al–v_Al(-2), C has left its site. In C_Al–v_Al(-3), C has left its site.", "HSE06": 6.18, "DD-r²SCAN": 7.09, "HISS": 6.73, "r²SCAN": 5.25}]}, {"quantity": "the mean of the two charges' relaxation energies, in eV", "methods_and_checks": ["DFT, in supercells of 120 to 224 sites, with the screened hybrid HSE06, r²SCAN with 1/ε∞ of exact exchange (DD-r²SCAN), the middle-range hybrid HISS and plain r²SCAN. Each has its own band edges and its own curves, along the line between the two charges' minima. A small v is a vacancy. These missed their lab check: 20 in HSE06, mostly in GaN, were too large by 0.17 eV on average (53% of their mean), as an offset and not a factor, though changes within a host were good to 28%."], "members": [{"member": "(+3/+2)", "note": "Its own record has further notes. In C_Al–v_Al(+3), C has left its site. In C_Al–v_Al(+2), C has left its site.", "HSE06": 1.04, "DD-r²SCAN": 1.53, "HISS": 1.49, "r²SCAN": 0.59}, {"member": "(+2/+1)", "note": "Its own record has further notes. In C_Al–v_Al(+2), C has left its site. In C_Al–v_Al(+1), C has left its site.", "HSE06": 1.14, "DD-r²SCAN": 1.59, "HISS": 1.58, "r²SCAN": 0.59}, {"member": "(+1/0)", "note": "Its own record has further notes. In C_Al–v_Al(+1), C has left its site. In C_Al–v_Al(0), C has left its site. In HSE06, DD-r²SCAN, HISS and r²SCAN C_Al–v_Al(0) changes its electronic state on the way to the conduction band, probably as its remaining hole hops to the carrier's atom.", "HSE06": 1.11, "DD-r²SCAN": 1.57, "HISS": 1.56, "r²SCAN": 0.66}, {"member": "(0/-1)", "note": "Its own record has further notes. In C_Al–v_Al(0), C has left its site. In C_Al–v_Al(-1), C has left its site.", "HSE06": 1.18, "DD-r²SCAN": 1.62, "HISS": 1.61, "r²SCAN": 0.58}, {"member": "(-1/-2)", "note": "Its own record has further notes. In C_Al–v_Al(-1), C has left its site. In C_Al–v_Al(-2), C has left its site.", "HSE06": 1.24, "DD-r²SCAN": 1.58, "HISS": 1.58, "r²SCAN": 0.61}, {"member": "(-2/-3)", "note": "Its own record has further notes. In C_Al–v_Al(-2), C has left its site. In C_Al–v_Al(-3), C has left its site.", "HSE06": 2.15, "DD-r²SCAN": 2.33, "HISS": 2.28, "r²SCAN": 2.08}], "agreement": {"margin": 0.03, "all methods": {"on_each_member's_sign": {"agree": 6, "disagree": 0}, "on_each_pair's_order": {"agree": 6, "too_close_to_tell": 6}}, "DD-r²SCAN against HSE06": {"on_each_member's_sign": {"agree": 6, "disagree": 0}, "on_each_pair's_order": {"agree": 10, "too_close_to_tell": 4}, "mean_difference": 0.393, "mean_absolute_difference_as_percent_of_the_mean_size": 30.0, "mean_absolute_difference_in_changes_between_members_as_percent_of_their_mean_size": 32.1}, "HISS against HSE06": {"on_each_member's_sign": {"agree": 6, "disagree": 0}, "on_each_pair's_order": {"agree": 10, "disagree": 0, "too_close_to_tell": 5}, "mean_difference": 0.373, "mean_absolute_difference_as_percent_of_the_mean_size": 28.5, "mean_absolute_difference_in_changes_between_members_as_percent_of_their_mean_size": 32.4}, "r²SCAN against HSE06": {"on_each_member's_sign": {"agree": 6, "disagree": 0}, "on_each_pair's_order": {"agree": 6, "too_close_to_tell": 7}, "mean_difference": -0.458, "mean_absolute_difference_as_percent_of_the_mean_size": 35.0, "mean_absolute_difference_in_changes_between_members_as_percent_of_their_mean_size": 56.0}}}, {"quantity": "the classical barrier to capturing a hole, in eV, where the level is in the gap and the curves give one under 2.5", "methods_and_checks": ["DFT, in supercells of 120 to 224 sites, with the screened hybrid HSE06, r²SCAN with 1/ε∞ of exact exchange (DD-r²SCAN), the middle-range hybrid HISS and plain r²SCAN. Each has its own band edges and its own curves, along the line between the two charges' minima. A small v is a vacancy. These missed their lab check: half of 16 in HSE06 were 0.12 to 2.3 eV where the measured activation energy is under 0.09, so a high one doesn't show that the real capture is slow."], "members": [{"member": "(+3/+2)", "note": "Its own record has further notes. In C_Al–v_Al(+3), C has left its site. In C_Al–v_Al(+2), C has left its site. HISS's rests on an extended curve.", "DD-r²SCAN": 0.01, "HISS": 0.09}, {"member": "(+2/+1)", "note": "Its own record has further notes. In C_Al–v_Al(+2), C has left its site. In C_Al–v_Al(+1), C has left its site. HSE06's and DD-r²SCAN's rest on an extended curve.", "HSE06": 0.04, "DD-r²SCAN": 0.01, "HISS": 0.02}, {"member": "(+1/0)", "note": "Its own record has further notes. In C_Al–v_Al(+1), C has left its site. In C_Al–v_Al(0), C has left its site. HSE06's, DD-r²SCAN's and HISS's rest on an extended curve.", "HSE06": 0.0, "HISS": 0.0, "r²SCAN": 0.04}, {"member": "(0/-1)", "note": "Its own record has further notes. In C_Al–v_Al(0), C has left its site. In C_Al–v_Al(-1), C has left its site. DD-r²SCAN's and HISS's rest on an extended curve. In HSE06 the carrier moves to other atoms on the way to the valence band, and the curves follow it.", "HISS": 0.02, "r²SCAN": 0.03}, {"member": "(-1/-2)", "note": "Its own record has further notes. In C_Al–v_Al(-1), C has left its site. In C_Al–v_Al(-2), C has left its site. HSE06's, DD-r²SCAN's and HISS's rest on an extended curve.", "HISS": 0.09}, {"member": "(-2/-3)", "note": "Its own record has further notes. In C_Al–v_Al(-2), C has left its site. In C_Al–v_Al(-3), C has left its site. HSE06's is over 2.5."}]}]}